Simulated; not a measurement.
{"formula": "AuGeTe", "space_group": "Pca2_1", "property": "band gap", "method": {"name": "HSE06, without phonons or spin–orbit coupling, but for the values that name the coupling", "program": "dft", "known_error": "In our tests HSE06 closed several narrow gaps, of up to 0.3 eV, and an optical one of 0.75 eV. A zero can also be false where the real crystal has a lower symmetry."}, "notes": ["The calculation keeps the crystal's symmetry, so it could miss a gap that needs orbitals or charges to order, or atoms to pair."], "caution": "The crystal's structure or ground state is in some doubt; see the notes after the results.", "values": {"band_gap_eV": 0.0, "band_gap_with_spin_orbit_eV": 0.0}, "structure": {"cell": {"a": 6.517, "b": 6.644, "c": 6.53}, "sites": [["Au", "4a", 0.0171, 0.2225, 0], ["Ge", "4a", 0.1173, 0.1228, 0.3738], ["Te", "4a", 0.1194, 0.635, 0.1123]], "relaxed_in": "r²SCAN", "starting_structure": "a calculated one from the Alexandria database"}, "ground_state": {"method": "r²SCAN", "program": "dft", "energy_above_hull_meV_per_atom": 44, "band_gap_eV": 0.0, "band_gap_with_spin_orbit_eV": 0.0, "magnetic_order": "none"}, "notes_on_the_results": {"notes": ["When HSE06 is made self-consistent with spin–orbit coupling, there is still no gap.", "The remaining notes are on the crystal's structure and ground state.", "Another structure of this formula, one from Alexandria in space group Pmn2_1, lies 9 meV per atom below the crystal."]}, "run_times": {"this_property": ["HSE06 single point with band energies (12 atoms, 54 k-points, bands at 9 k-points): 42 s on 16 vCPUs (AMD EPYC).", "r²SCAN+SOC single point with band energies (12 atoms, 96 k-points, with a search for the band edges over many further k-points): 31 s on 16 vCPUs (AMD EPYC).", "HSE06+SOC single point with band energies (12 atoms, 54 k-points, bands at 2 k-points): 6.6 min on 16 vCPUs (AMD EPYC).", "Together these used 2.1 vCPU-hours."]}}